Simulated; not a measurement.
{"formula": "Mg2InSn2", "space_group": "P4/mbm", "property": "Mössbauer parameters", "of": {"nucleus": "119Sn"}, "method": {"name": "r²SCAN", "program": "dft", "known_error": "In our tests its isomer shifts missed 27 measured ones by 0.12 mm/s on average, and its splittings were typically a quarter off, and too large for tin(II)."}, "notes": ["The parameters are for atoms at rest. Velocities are for the γ ray of 23.87 keV. The splitting has the sign of eQVzz, for the excited level's tabulated quadrupole moment Q of −132 mb (Stone, IAEA, INDC(NDS)-0833, 2021).", "The isomer shift is against CaSnO₃ or SnO₂, from the density at the nucleus by a straight line that is fitted to the measured shifts of 27 sites. How well it ranks similar crystals hasn't been tested.", "Spin–orbit coupling is left out, which can move the gradients at and beside In and Sn. In our tests it moved some heavy elements' by next to nothing, and Bi's in Bi₂Se₃ by over half.", "The remaining notes are on the crystal's structure and ground state.", "r²SCAN puts grey tin, the reference for Sn, about 0.1 eV per atom too far below white tin, the metal (against the real difference in Mehl et al., arXiv:2010.07168). So a metal's formation energy can be about 0.1 eV too high for each Sn atom, as our fit to measured intermetallics also finds, with a wide scatter. That changes its energy above the hull only where elemental Sn is a competing phase."], "caution": "The crystal's structure or ground state is in some doubt; see the notes after the results.", "structure": {"cell": {"a": 8.868, "c": 3.19}, "sites": [["Mg", "4g", 0.1307, 0.6307, 0], ["In", "2a", 0, 0, 0], ["Sn", "4h", 0.3339, 0.8339, 0.5]], "relaxed_in": "r²SCAN", "starting_structure": "a calculated one from the Alexandria database"}, "values": {"sites": {"Sn": {"isomer_shift_mm_per_s": 2.4, "quadrupole_splitting_mm_per_s": 1.15, "Vzz_1e21_V_per_m2": -13.2, "asymmetry": 0.57, "Vzz_axis": "at right angles to c"}}}, "ground_state": {"method": "r²SCAN", "program": "dft", "energy_above_hull_meV_per_atom": 137, "magnetic_order": "none"}, "notes_on_the_results": {"notes": ["By Löwdin's projections, Sn's valence shell holds 1.70 s and 3.28 p electrons, of which the p orbital along the axis of Vzz holds 1.34 electrons, and the two across it 0.97 each on average. These counts move charge from anions to cations, so they compare only between sites with like neighbours, and to about 0.03 electron. In our tests such counts followed large changes of a gradient, but not always those of about 10%. In a few test crystals an s electron was worth about +3.6 mm/s of shift, and a p electron −0.4.", "The remaining notes are on the crystal's structure and ground state.", "Another structure of this formula, one from Alexandria in space group P4/mbm too but with its atoms arranged differently, lies 48 meV per atom below the crystal."]}, "run_times": {"this_property": ["r²SCAN single point with electric field gradients (10 atoms, 1,568 k-points): 13 s on 16 vCPUs (AMD EPYC).", "r²SCAN single point with electric field gradients (10 atoms, 700 k-points): 18 s on 4 vCPUs (AMD EPYC).", "r²SCAN single point (10 atoms, 352 k-points): 16 s on 4 vCPUs (AMD EPYC).", "Together these used 5.7 vCPU-minutes."]}}